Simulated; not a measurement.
{"formula": "Zr2Co21B6", "space_group": "Fm-3m", "property": "relaxed structure and formation energy", "method": {"name": "r²SCAN", "program": "dft", "known_error": "On magnetic metals in our tests, it missed measured formation enthalpies by 0.08 eV per atom and volumes by 2% on average. Its competing phases and elements may have used one too. Put on one zero, their energies agreed within 0.13 meV per atom in nine of ten, but about one magnetic run in fifty ended in another state."}, "notes": ["A learned potential took the relaxation's first steps, and DFT finished it. No distortion of lower symmetry was looked for, except any that an order of spins or orbitals brings, so the crystal may be unstable against one.", "The hull is built from a list of measured and predicted phases of these elements, in the same method. Most of those were relaxed by a learned potential and then loosely by DFT, which in a few left the potential's cell as it was.", "In our tests the cohesive energies of 22 transition metals missed by 0.4 eV per atom on average, and a compound carries its elements' errors in proportion.", "The states at the Fermi level are averaged over about 0.1 eV.", "A label such as Co1 counts that element's sites, in the structure's order.", "The formation energy is relative to ω-Zr (lower in r²SCAN than its usual form), ferromagnetic fcc Co (lower in r²SCAN than its usual form) and α-rhombohedral B.", "Our list of phases has no other structure of this formula, so none was compared.", "r²SCAN puts the magnetic metals Cr, Fe and Co too low in energy beside many of their compounds, so one that has been made can seem unstable, most of all where that element is among its competing phases. In our tests, the formation energies of CoSb, Co₂P, Zr₂Co, HfCo₂, FeGe, FeSi and Cr₃Si lay about 0.1 to 0.2 eV per atom above measured ones, but those of Pt's alloys with Cr or Fe (CrPt₃, FePt, FePt₃ and Fe₃Pt) lay about as far below.", "r²SCAN can give a metal moments that are too large, or that the real one lacks, and can choose the wrong order."], "values": {"formation_energy_eV_per_atom": -0.204, "energy_above_hull_meV_per_atom": 55, "cohesive_energy_eV_per_atom": 5.3, "band_gap_eV": 0.0, "states_at_fermi_level_per_eV_per_atom": 0.97, "unenhanced_sommerfeld_coefficient_mJ_per_K2_per_mol_of_atoms": 2.28, "density_g_per_cm3": 8.42, "volume_Å3_per_atom": 10.1, "magnetic_order": "ferromagnetic", "kind_of_order_is_decided_in_this_method": true, "net_moment_μB_per_formula_unit": 27.46, "dimensions_of_bonding": 3, "is_polar": false, "nearest_neighbours_Å": {"Co–B": 2.09, "Co–Co": 2.34, "Zr–Co": 2.49}, "neighbours": {"Zr": "16 Co (4 at 2.49 and 12 at 2.88 Å)", "Co1": "12 Co at 2.56 Å", "Co2": "3 B at 2.09 Å, 9 Co (3 at 2.39 and 6 at 2.63 Å) and 1 Zr at 2.49 Å", "Co3": "2 B at 2.09 Å (150° apart), 10 Co (1 at 2.34, 5 at 2.56 and 4 at 2.63 Å) and 2 Zr at 2.88 Å", "B": "8 Co at 2.09 Å [BCo₈ square antiprism]"}, "lowest_mixture_of_other_formulas": [{"formula": "Co", "share_of_atoms": 0.655}, {"formula": "ZrB2", "space_group": "P6/mmm", "share_of_atoms": 0.207, "formation_energy_eV_per_atom": -1.063, "structure_is_from": "the Materials Project"}, {"formula": "CoB", "space_group": "Pnma", "share_of_atoms": 0.138, "formation_energy_eV_per_atom": -0.287, "structure_is_from": "the Materials Project"}], "energy_above_that_mixture_meV_per_atom": 55}, "measured": ["Measured at an unlisted temperature: a = 10.597 Å (Dopovidi Akademii Nauk Ukrains'koi RSR, page 772, 1966; COD 1511588). The relaxed volume is 1.6% smaller. In the measured cell, the relaxed fractional coordinates put every atom within 0.10 Å of its measured place. One Co atom's 12 nearest Co in the measured crystal lie at a mean of 2.47 Å, and in the relaxed one the same atoms lie at a mean of 2.56 Å. Either the calculation or the measurement may be at fault, since published coordinates are often much less sure than the cell.", "Measured: volume 10.26 Å³/atom (diffraction)."], "structure": {"cell": {"a": 10.542}, "sites": [["Zr", "8c", 0.25, 0.25, 0.25], ["Co", "4a", 0, 0, 0], ["Co", "32f", 0.3865, 0.3865, 0.3865], ["Co", "48h", 0, 0.1717, 0.1717], ["B", "24e", 0.2704, 0, 0]], "relaxed_in": "r²SCAN", "before_relaxation": {"source": "a measured one from the Crystallography Open Database", "space_group": "Fm-3m", "cell": {"a": 10.597}, "sites": [["Zr", "8c", 0.25, 0.25, 0.25], ["Co", "4a", 0, 0, 0], ["Co", "32f", 0.385, 0.385, 0.385], ["Co", "48h", 0, 0.165, 0.165], ["B", "24e", 0.275, 0, 0]]}}, "notes_on_the_results": {"notes": ["The relaxed crystal is itself among the listed phases, one from the Materials Project, and the Materials Project or the COD lists a sample in its space group."]}, "run_times": {"relaxation_and_ground_state": ["r²SCAN single point, 8 runs (29 atoms): from 27 s (6×6×6 k-mesh, light settings) to 2.9 min (7×7×7 k-mesh, spin-polarised) on 4 vCPUs, summing to 9.8 min.", "r²SCAN relaxation, 2 runs (29 atoms, spin-polarised): 5 s (7×7×7 k-mesh, 6 steps) and 5 s (5×5×5 k-mesh, 7 steps) on one H100 GPU.", "r²SCAN relaxation (29 atoms, 5×5×5 k-mesh, spin-polarised, 6 steps): 67 s on 4 vCPUs (AMD EPYC 9R45).", "r²SCAN single point, with its SCF unconverged, 4 runs (29 atoms, 6×6×6 k-mesh, spin-polarised, light settings): 3.8 to 26 min each on 4 vCPUs, summing to 56 min.", "r²SCAN single point, with its SCF unconverged (58 atoms, 108 k-points, spin-polarised, light settings): 4.2 min on 16 vCPUs (AMD EPYC).", "r²SCAN single point (29 atoms, 6×6×6 k-mesh, spin-polarised, light settings): 3.2 min on 16 vCPUs (AMD EPYC).", "r²SCAN single point, 2 runs (spin-polarised, light settings): 52 s (29 atoms, 6×6×6 k-mesh) and 3.8 min (58 atoms, 108 k-points) on one H100 GPU.", "r²SCAN single point, 3 runs (29 atoms, 6×6×6 k-mesh, spin-polarised, light settings): 2.6 to 6.9 min each on 32 vCPUs, summing to 14 min.", "r²SCAN single point (29 atoms, 6×6×6 k-mesh, spin-polarised, light settings): 4.8 min on 4 vCPUs (Intel Xeon 6975P-C).", "r²SCAN single point with band energies (29 atoms, 7×7×7 k-mesh, bands at 47 k-points, spin-polarised): 33 s on 16 vCPUs (AMD EPYC).", "Together these used 14 vCPU-hours and 4.9 min of an H100."]}}